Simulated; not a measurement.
{"formula": "TlInGa2I4", "space_group": "P2/m", "property": "electric field gradients and quadrupole couplings", "method": {"name": "r²SCAN+rVV10", "program": "dft", "known_error": "In our tests on 74 crystals, 83 quadrupole couplings of various elements lay typically 10% from the measured ones, and within 25% four times in five, though small ones can be far off."}, "notes": ["The gradients are for atoms at rest. Vzz is the tensor's principal value of largest size. A coupling is the size of eQVzz/h, for the isotope's tabulated quadrupole moment Q (Stone, IAEA, INDC(NDS)-0833, 2021). A site's number counts its element's sites in the structure's order.", "Spin–orbit coupling is left out, which can move the gradients at and beside Tl, In and I. In our tests it moved some heavy elements' by next to nothing, and Bi's in Bi₂Se₃ by over half.", "We haven't compared a gradient at Tl with measurement, so the known error doesn't cover it.", "The remaining notes are on the crystal's structure and ground state.", "Without spin–orbit coupling, the gap in r²SCAN+rVV10 of a halide of Tl or Pb is typically about 10% too narrow.", "With spin–orbit coupling a gap in r²SCAN+rVV10 is usually too narrow, so it needn't be nearer the real one than the gap without."], "values": {"sites": {"Tl": {"Vzz_1e21_V_per_m2": -2.21, "asymmetry": 0.08}, "In": {"Vzz_1e21_V_per_m2": -0.86, "asymmetry": 0.11, "isotope": "115In", "quadrupole_coupling_size_MHz": 16.1, "highest_NQR_line_MHz": 2.68}, "Ga1": {"Vzz_1e21_V_per_m2": 0.28, "asymmetry": 0.18, "isotope": "69Ga", "quadrupole_coupling_size_MHz": 1.14, "highest_NQR_line_MHz": 0.575}, "Ga2": {"Vzz_1e21_V_per_m2": 0.24, "asymmetry": 0.22, "isotope": "69Ga", "quadrupole_coupling_size_MHz": 1.0, "highest_NQR_line_MHz": 0.507}, "I1": {"Vzz_1e21_V_per_m2": -1.13, "asymmetry": 0.43, "Vzz_axis": "along its bonds to Ga and Tl", "isotope": "127I", "quadrupole_coupling_size_MHz": 18.8, "highest_NQR_line_MHz": 5.46}, "I2": {"Vzz_1e21_V_per_m2": 1.13, "asymmetry": 0.19, "Vzz_axis": "along its bonds to Ga and In", "isotope": "127I", "quadrupole_coupling_size_MHz": 18.8, "highest_NQR_line_MHz": 5.6}}}, "structure": {"cell": {"a": 8.159, "b": 4.712, "c": 8.308, "beta": 109.12}, "sites": [["Tl", "1a", 0, 0, 0], ["In", "1e", 0.5, 0.5, 0], ["Ga", "1f", 0, 0.5, 0.5], ["Ga", "1g", 0.5, 0, 0.5], ["I", "2m", 0.2454, 0, 0.7319], ["I", "2n", 0.2579, 0.5, 0.2694]], "relaxed_in": "r²SCAN+rVV10", "starting_structure": "a calculated one from the Alexandria database"}, "ground_state": {"method": "r²SCAN+rVV10", "program": "dft", "energy_above_hull_meV_per_atom": 111, "magnetic_order": "none"}, "notes_on_the_results": {"notes": ["By Löwdin's projections, I1's p orbital along the axis of Vzz holds 1.72 electrons, and the two across it 1.71 each on average; I2's p orbital along the axis of Vzz holds 1.71 electrons, and the two across it 1.72 each on average. These counts move charge from anions to cations, so they compare only between sites with like neighbours, and to about 0.03 electron. In our tests an imbalance of under 0.2 electron followed the gradient poorly."]}, "run_times": {"this_property": ["r²SCAN+rVV10 single point with electric field gradients (8 atoms, 120 k-points): 36 s on 4 vCPUs (Intel Xeon).", "r²SCAN+rVV10 single point (8 atoms, 120 k-points): 44 s on 4 vCPUs (Intel Xeon).", "Together these used 5.3 vCPU-minutes."]}}